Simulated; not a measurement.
{"formula": "C14H26NiO6", "space_group": "P-1", "property": "band gap and magnetic moments under pressure", "method": {"name": "r²SCAN+rVV10, from cells of slightly less and more volume with the shape and atoms relaxed, at 0 K", "program": "dft", "known_error": "In our tests of r²SCAN on nine mostly stiff crystals without moments, the gap's dE/d ln V was on average 1.0 eV from the measured one and its dE/dP 7 meV per GPa, though a soft crystal's error per GPa can be many times that, and those tests say nothing of a magnet's slopes."}, "notes": ["Its molecules, chains or layers are only weakly bound to one another, so the modulus, and any slope per GPa, is rough.", "The remaining notes are on the crystal's structure and ground state.", "Without a U, the gap in r²SCAN+rVV10 of a compound with moments on an open d shell can be several times too narrow.", "r²SCAN+rVV10 can choose the wrong magnetic order, or give one to a crystal that really has none."], "caution": "Some of these results are doubtful; see the notes after them.", "values": {"gap_slope_with_pressure_meV_per_GPa": -76.0, "gap_slope_with_log_volume_eV": 0.99, "least_direct_gap_slope_with_log_volume_eV": 0.89, "log_moment_slope_with_log_volume": null, "hydrostatic_bulk_modulus_GPa": 13.0}, "structure": {"cell": {"a": 5.2, "b": 8.632, "c": 9.044, "alpha": 74.99, "beta": 81.15, "gamma": 76.64}, "sites": [["Ni", "1a", 0, 0, 0], ["H", "2i", 0.0212, 0.5308, 0.3266], ["H", "2i", 0.2149, 0.798, 0.493], ["H", "2i", 0.1817, 0.1874, 0.2649], ["H", "2i", 0.2047, 0.5692, 0.8147], ["H", "2i", 0.2526, 0.5874, 0.4937], ["H", "2i", 0.2277, 0.9124, 0.6834], ["H", "2i", 0.2551, 0.4599, 1.0071], ["H", "2i", 0.3062, 0.1469, 0.4458], ["H", "2i", 0.3749, 0.3174, 0.2994], ["H", "2i", 0.4248, 0.0435, 0.7093], ["H", "2i", 0.4949, 0.7012, 0.3914], ["H", "2i", 0.497, 0.4186, 0.8578], ["H", "2i", 0.4989, 0.855, 0.9478], ["C", "2i", -0.003, 0.3491, 0.7504], ["C", "2i", 0.1378, 0.7604, 0.2818], ["C", "2i", 0.1532, 0.3176, 0.8721], ["C", "2i", 0.2822, 0.7065, 0.4242], ["C", "2i", 0.2825, 0.4505, 0.8874], ["C", "2i", 0.3503, 0.1909, 0.3218], ["C", "2i", 0.4011, 0.9162, 0.7358], ["O", "2i", 0.1526, 0.9016, 0.2], ["O", "2i", 0.1997, 0.1819, 0.9711], ["O", "2i", 0.3384, 0.8619, 0.8985]], "relaxed_in": "r²SCAN+rVV10", "starting_structure": "a measured one from the Crystallography Open Database"}, "ground_state": {"method": "r²SCAN+rVV10", "program": "dft", "energy_above_hull_meV_per_atom": 116, "band_gap_eV": 2.61, "magnetic_order": "ferromagnetic", "kind_of_order_is_decided_in_this_method": false}, "notes_on_the_results": {"notes": ["With 2% less and more volume (steps of 0.02 in ln V), and the shape and atoms relaxed, in the same magnetic order, the pressure changes by +0.29 and −0.23 GPa, which is a bulk modulus of 13.0 GPa. Each 1% of volume changes a by 0.17%, b by 0.39% and c by 0.41%, and the angles too.", "The r²SCAN+rVV10 gap changes by −23 meV when squeezed and by +17 meV when stretched, so dE/d ln V is 0.99 eV and dE/dP is −76.0 meV per GPa.", "The least direct gap changes by −19 meV when squeezed and by +17 meV when stretched, so its dE/d ln V is 0.89 eV and its dE/dP is −68.8 meV per GPa.", "The moments are too weak for a slope, at 0.046 μB per atom. From the squeezed cell to the stretched one, the integral of the spin density's size is 0.046, 0.046 and 0.046 μB per atom.", "A slope of under 1 eV in the volume is within the method's error, so even its sign is unsure.", "The remaining notes are on the crystal's structure and ground state.", "Its volume ends 7% smaller than in the measured structure from which it began. The calculation leaves out thermal and zero-point expansion.", "The magnetic order is undecided, since the lowest states are too close to rank with confidence."]}, "run_times": {"this_property": ["r²SCAN+rVV10 relaxation in a fixed cell, 11 runs (47 atoms, 112 k-points, spin-polarised): from 73 s (5 steps) to 3.9 min (9 steps) on 16 vCPUs, summing to 28 min.", "r²SCAN+rVV10 single point with band energies, 3 runs (47 atoms, 112 k-points, spin-polarised): from 41 s (bands at 72 k-points) to 64 s (bands at 71 k-points) on 16 vCPUs (Intel Xeon), summing to 2.7 min.", "Together these used 8.2 vCPU-hours."]}}